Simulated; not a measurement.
{"formula": "LaMnTeO6", "space_group": "C2/c", "property": "magnetic ground state among collinear orders", "method": {"name": "r²SCAN+U (U = 1.7 eV on Mn)", "program": "dft", "known_error": "On oxides and halides with a U in our tests, it told rightly whether a magnet has a net moment or is an antiferromagnet in 158 of 184, missed measured ordered moments by 0.3 μB on average, and gave an order to 10 of 11 that really have none. Its competing phases and elements may have used one too. Put on one zero, their energies agreed within 0.13 meV per atom in nine of ten, but about one magnetic run in fifty ended in another state."}, "notes": ["The moments are spins alone, and a site's is that within a sphere whose radius is about 0.4 of its atom's shortest bond.", "A label such as O2 counts that element's sites, in the structure's order.", "The values with spin–orbit coupling rest on a further run, with no atom moved and the spins started along c. All the others leave it out.", "In our tests on oxides, the gap in r²SCAN with a U missed measured ones by 0.5 eV on average, and was about as often too wide as too narrow.", "With a U, an order of the d orbitals can distort a crystal far more than it really does."], "caution": "Some of these results are doubtful; see the notes after them.", "structure": {"cell": {"a": 5.342, "b": 8.825, "c": 10.396, "beta": 91.5}, "sites": [["La", "4a", 0, 0, 0], ["Mn", "4e", 0, 0.3284, 0.25], ["Te", "4e", 0, 0.6646, 0.25], ["O", "8f", 0.1253, 0.4956, 0.3534], ["O", "8f", 0.1617, 0.1962, 0.8628], ["O", "8f", 0.1936, 0.1766, 0.3478]], "relaxed_in": "r²SCAN+U (U = 1.7 eV on Mn)", "starting_structure": "a calculated one from the Open Quantum Materials Database"}, "values": {"magnetic_order": "ferromagnetic", "kind_of_order_is_decided_in_this_method": false, "net_moment_μB_per_formula_unit": 4.0, "magnetisation_T": 0.38, "site_moments_μB": {"Mn": 3.36, "O2": 0.05}, "with_spin_orbit": {"sizes_of_spin_moments_μB": {"Mn": 3.36}, "net_spin_moment_μB_per_formula_unit": 4.0}, "without_it_on_the_same_k_points": {"sizes_of_spin_moments_μB": {"Mn": 3.36}, "net_spin_moment_μB_per_formula_unit": 4.0}, "list_of_orders": [{"order": "parallel spins", "energy_meV_per_magnetic_atom": 0}, {"order": "spins opposed in none of the Mn–Mn pairs at 5.16 Å and half at 5.95 Å", "energy_meV_per_magnetic_atom": 0.1}, {"order": "spins opposed in all of the Mn–Mn pairs at 5.16 Å and all at 5.95 Å", "energy_meV_per_magnetic_atom": 0.2}, {"order": "spins opposed in none of the Mn–Mn pairs at 5.16 Å and all at 5.95 Å", "energy_meV_per_magnetic_atom": 0.2}]}, "ground_state": {"method": "r²SCAN+U", "program": "dft", "energy_above_hull_meV_per_atom": 0}, "notes_on_the_results": {"notes": ["By their coarse meshes of k-points, the list's energies can be several meV off.", "The lowest orders that were compared lie within 1 meV per magnetic atom of each other, so in this method the crystal would order only below about 10 K, if at all, unless other pairs of spins couple more strongly.", "The crystal's relaxation began in space group P-31c with 18 atoms in the primitive cell, and didn't keep that symmetry.", "The magnetic order is undecided, since the lowest states are too close to rank with confidence. One of them has opposed spins and no net moment, and the values are for another.", "This is the lowest state found from ten collinear starts. The list's distances and energies, per Mn, are from rougher runs with fewer k-points, on the structure relaxed from parallel spins. The gap depends on the order: in r²SCAN+U and on the same k-points, another state, with opposed spins and no net moment, has a gap that is 0.16 eV wider. In the rougher runs, an opposed order at +0.4 meV per Mn has a gap in r²SCAN+U that is 0.29 eV wider than parallel spins'. The list leaves out further states, from +0.3 up.", "The electrons with a U may settle in several states, and this is the lowest that a search found in this cell. The orbitals with a U have less symmetry than the starting structure, and the atoms were free to follow. A run that starts from free atoms' orbitals, with high parallel spins, ends instead in a metal. That lies 8 meV per atom above the lowest state that a search of the orbitals finds, with both on a starting guess that a learned potential had relaxed and DFT hadn't."]}}